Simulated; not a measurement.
{"formula": "Mg5Au2", "space_group": "C2/c", "property": "orbital make-up of the electronic states", "method": {"name": "r²SCAN, with Löwdin's projections of the states", "program": "our DFT code", "known_error": "In our tests on 61 crystals, our DFT code and VASP agreed within 0.05 eV on a centre and 1 point on a share nine times in ten, but another choice of orbitals often changes a share by 10 to 60% of itself, and typically moves a centre by 0.1 eV, or by 0.3 for an early metal's d and 0.7 for a metal's p."}, "notes": ["Our DFT code projects the states on free atoms' orbitals, made orthogonal by Löwdin's method, and our own script averages over energy, so counts and shares are approximate.", "A shell's centre is the mean energy of the middle 80% of its filled states, over all its element's atoms, and its marks are the means around their 10% and 90% points. Its count includes its share of the bonds, so a formally empty shell has one too.", "Energies are from the Fermi level, and states are counted down to −12 eV. A shell may have gaps between its marks, so its centre is a mean and needn't be a level. Weight in a distant band can pull a mark far out, and the centre too.", "Densities of states are of both spins, and are converged to about 5%, except beside narrow peaks and in dips. Those at the Fermi level are averaged over about 0.1 eV, so beside a steep edge they take in its tail.", "These states are calculated without spin–orbit coupling, which would split Au 5d."], "caution": "Some of these results are doubtful; see the notes after them.", "values": {"filled_shells": {"Au 5d": {"electrons_per_atom": 9.8, "centre_eV": -5.3, "lower_mark_eV": -5.8, "upper_mark_eV": -4.8}}, "states_at_the_fermi_level_per_eV_per_atom": 0.31, "mean_states_per_eV_per_atom_in_ranges_from_the_fermi_level": {"−1.5 to 0 eV": 0.33, "−0.3 to 0 eV": 0.33, "0 to 0.3 eV": 0.28, "0 to 1.5 eV": 0.31}, "shares_at_the_fermi_level_percent": {"Au 5d": 3, "the rest": 97}, "states_at_the_fermi_level_per_eV_per_atom_of_its_element": {"Au 5d": 0.029}}, "structure": {"cell": {"a": 14.058, "b": 5.3, "c": 7.708, "beta": 99.23}, "sites": [["Mg", "4e", 0, 0.1582, 0.25], ["Mg", "8f", 0.0924, 0.341, 0.9291], ["Mg", "8f", 0.2191, 0.1156, 0.3258], ["Au", "8f", 0.1047, 0.1775, 0.5826]], "relaxed_in": "r²SCAN", "starting_structure": "a guess, made by putting other elements into another crystal's structure, and relaxing or resizing it with learned potentials"}, "ground_state": {"method": "r²SCAN", "program": "our DFT code", "energy_above_hull_meV_per_atom": 24, "magnetic_order": "none"}, "notes_on_the_results": {"notes": ["Within 1.5 eV of the Fermi level the density of states, per eV and atom and averaged over about 0.1 eV, is highest (0.37) at +0.95 eV. Within 1.5 eV of the Fermi level it is lowest (0.26) at +1.35 eV.", "The rest of the states lies in shells that aren't named, such as most elements' outer s, or in no orbital, as between the atoms. At the Fermi level it is so large that the named shells are a poor description. Most metals' empty p shells aren't projected on, so their neighbours' counts and shares take in part of that weight.", "The remaining notes are on the crystal's structure and ground state.", "Another structure of this formula, one from Alexandria in space group Ibam, lies 11 meV per atom below the crystal."]}, "run_times": {"this_property": ["Our DFT code, r²SCAN single point with density of states (14 atoms, 245 k-points, 1,521-point k-mesh for the density of states): 94 s on 16 vCPUs (Intel Xeon)."]}}